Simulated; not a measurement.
{"formula": "RbNaNpCl6", "space_group": "P-31c", "property": "electric field gradients and quadrupole couplings", "method": {"name": "r²SCAN+U (U = 1 eV on Np)", "program": "dft", "known_error": "In our tests on 74 crystals, none a known magnet or with a U, 83 quadrupole couplings lay typically 10% from the measured ones, but small ones can be far off, and in four salts with nearly degenerate d orbitals Fe's Mössbauer splittings were mostly 1.6 to 3 times too large."}, "notes": ["The gradients are for atoms at rest. Vzz is the tensor's principal value of largest size. A coupling is the size of eQVzz/h, for the isotope's tabulated quadrupole moment Q (Stone, IAEA, INDC(NDS)-0833, 2021).", "Spin–orbit coupling is left out, which can move the gradients at and beside Np. In our tests it moved some heavy elements' by next to nothing, and Bi's in Bi₂Se₃ by over half.", "The gradients are those of the magnetic state, whose order, uneven filling of the orbitals or slight distortion can give a site a gradient or an asymmetry that the structure's symmetry forbids. Where it makes a site's atoms differ, the largest is given. An NQR line leaves out the hyperfine field of that order, which would split it.", "The remaining notes are on the crystal's structure and ground state.", "The ground state's moments on neptunium are the spins alone, without the orbital moments that spin–orbit coupling brings. The real moments on neptunium, and their order, may be quite different, or they may vanish.", "With spin–orbit coupling a gap in r²SCAN+U is usually too narrow, so it needn't be nearer the real one than the gap without.", "r²SCAN+U can choose the wrong magnetic order, or give one to a crystal that really has none."], "caution": "The crystal's structure or ground state is in some doubt; see the notes after the results.", "structure": {"cell": {"a": 7.097, "c": 14.134}, "sites": [["Rb", "2b", 0, 0, 0], ["Na", "2c", "1/3", "2/3", 0.25], ["Np", "2d", "2/3", "1/3", 0.25], ["Cl", "12i", 0.0195, 0.3764, 0.6437]], "relaxed_in": "r²SCAN+U (U = 1 eV on Np)", "starting_structure": "a calculated one from the Alexandria database"}, "values": {"sites": {"Rb": {"Vzz_1e21_V_per_m2": -1.06, "asymmetry": 0.0, "isotope": "87Rb", "quadrupole_coupling_size_MHz": 3.41, "highest_NQR_line_MHz": 1.7}, "Na": {"Vzz_1e21_V_per_m2": 0.131, "asymmetry": 0.0, "isotope": "23Na", "quadrupole_coupling_size_MHz": 0.33, "highest_NQR_line_MHz": 0.165}, "Np": {"Vzz_1e21_V_per_m2": null}, "Cl": {"Vzz_1e21_V_per_m2": 4.99, "asymmetry": 0.4, "Vzz_axis": "towards a neighbouring Np", "isotope": "35Cl", "quadrupole_coupling_size_MHz": 9.86, "highest_NQR_line_MHz": 5.06}}}, "ground_state": {"method": "r²SCAN+U", "program": "dft", "energy_above_hull_meV_per_atom": 4, "magnetic_order": "ferromagnetic", "kind_of_order_is_decided_in_this_method": false}, "notes_on_the_results": {"notes": ["In 10²¹ V/m², Vzz comes out as +0.8 (asymmetry 0.00) at Np. That isn't given as a value, since the f shell may be partly filled, and this calculation can't be relied on for which of its orbitals are filled.", "By Löwdin's projections, Cl's p orbital along the axis of Vzz holds 1.75 electrons, and the two across it 1.87 each on average. These counts move charge from anions to cations, so they compare only between sites with like neighbours, and to about 0.03 electron. In our tests an imbalance of under 0.2 electron followed the gradient poorly.", "The remaining notes are on the crystal's structure and ground state.", "The magnetic order is undecided, since the lowest states are too close to rank with confidence. The spins lie 7.1 Å or more apart and hardly couple, so they would be paramagnetic at all but the lowest temperatures.", "The electrons with a U may settle in several states, and this is the lowest that a search found in this cell."]}, "run_times": {"this_property": ["r²SCAN+U single point with electric field gradients (18 atoms, 75 k-points, spin-polarised): 19 s on 16 vCPUs (AMD EPYC).", "r²SCAN+U single point (18 atoms, 75 k-points, spin-polarised): 17 s on 16 vCPUs (AMD EPYC).", "Together these used 9.6 vCPU-minutes."]}}